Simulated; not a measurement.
{"formula": "HgZnS2", "space_group": "I-42d", "property": "lattice thermal conductivity", "of": {"temperature_K": 300}, "method": {"name": "the phonons' Boltzmann equation with three-phonon, four-phonon and isotope scattering, and wave-like tunnelling between branches, on forces from r²SCAN", "program": "The DFT code, phono3py 4.13 and FourPhonon 1.3, with our own scripts for the force constants", "known_error": "In our test of r²SCAN near 300 K on 44 crystals that are bonded in three dimensions, it lay typically 13% above single crystals' measured values and 50% above polycrystals', and one in ten was off by a factor of 2."}, "notes": ["Hg and Zn are ordered here on sites with like surroundings, over which a real sample may mix them at random. The conductivity is the ordered model's. Scattering by disorder is left out, so the disordered alloy's may be several times lower, above all where it mixes unlike masses.", "The conductivity is a mean over directions, for the perfect lattice as it is at 0 K, whether or not that survives to this temperature.", "The force constants were fitted to the forces in 140 randomly displaced supercells, with Born charges found by perturbation theory with r²SCAN.", "The strongest bonds set the cubic forces' share, which says little of a loosely held atom.", "The carriers' medians are weighted by the heat that each mode carries, and that of the free path needn't be the product of the other two. These medians follow whichever modes still carry the heat, so more scattering can raise them.", "Branches are counted from the lowest at each wavevector.", "The phonons' mesh has 1,210 wavevectors, and a listed mode's share of the heat is that of all its equivalent wavevectors together. The modes nearest Γ also stand for the longer waves that the mesh misses, so their shares, and those of the lowest frequencies, depend on the mesh. The four-phonon rates are sampled at random, so the lifetime and share of a mode that is scattered mostly that way can be far off.", "Tunnelling between branches is in the conductivity, and is left out of the shares of the heat and of the medians.", "Wavevectors q are in the reciprocal axes of the conventional cell.", "The values leave out spin–orbit coupling."], "caution": "The crystal's structure or ground state is in some doubt; see the notes after the results.", "structure": {"cell": {"a": 5.684, "c": 11.142}, "sites": [["Hg", "4a", 0, 0, 0], ["Zn", "4b", 0, 0, 0.5], ["S", "8d", 0.2844, 0.25, 0.125]], "relaxed_in": "r²SCAN", "starting_structure": "a calculated one from the Alexandria database"}, "values": {"conductivity_W_per_m_K": 1.2, "conductivity_by_axis_W_per_m_K": {"a": 1.2, "b": 1.2, "c": 1.3}, "isotopically_pure_conductivity_W_per_m_K": 1.3, "conductivity_in_100_nm_grains_W_per_m_K": 0.9, "conductivity_by_axis_within_one_100_nm_grain_W_per_m_K": {"a": 0.91, "b": 0.91, "c": 0.89}, "frequency_below_which_heat_is_carried_in_100_nm_grains_cm-1": {"50%": 48, "90%": 133}, "percent_of_heat_by_the_lowest_three_branches_in_100_nm_grains": 38, "lattice_thermal_diffusivity_mm2_per_s": 0.73, "isochoric_heat_capacity_MJ_per_m3_K": 1.7, "heat_carriers": {"median_free_path_nm": 16, "median_speed_km_per_s": 1.7, "median_lifetime_ps": 11, "percent_of_heat_capacity_that_carries_half_the_heat": 0.7}, "frequency_below_which_heat_is_carried_cm-1": {"50%": 30, "90%": 116}, "percent_of_heat_by_frequency_cm-1": {"0 to 20": 28, "20 to 40": 28, "40 to 60": 13, "60 to 80": 3, "80 to 100": 7, "100 to 120": 12, "120 to 140": 3, "140 to 160": 2, "over 160": 3}, "percent_of_heat_by_branch": {"1": 19, "2": 19, "3": 15, "4": 4, "5": 6, "6": 5, "7 to 24": 31}, "modes_that_carry_the_most_heat": [{"branch": 3, "at": "q = (1/11, 0, 0)", "equivalent_wavevectors": 4, "frequency_cm-1": 20, "speed_km_per_s": 3.7, "lifetime_ps": 41, "percent_of_heat": 6.4}, {"branch": 2, "at": "q = (1/11, 0, 0)", "equivalent_wavevectors": 4, "frequency_cm-1": 11, "speed_km_per_s": 2.0, "lifetime_ps": 120, "percent_of_heat": 5.3}, {"branch": 1, "at": "q = (1/11, 0, 1/5)", "equivalent_wavevectors": 8, "frequency_cm-1": 12, "speed_km_per_s": 1.4, "lifetime_ps": 93, "percent_of_heat": 3.7}, {"branch": 3, "at": "q = (0, 0, 1/5)", "equivalent_wavevectors": 2, "frequency_cm-1": 21, "speed_km_per_s": 3.2, "lifetime_ps": 46, "percent_of_heat": 3.3}, {"branch": 1, "at": "q = (1/11, 0, 0)", "equivalent_wavevectors": 4, "frequency_cm-1": 10, "speed_km_per_s": 1.7, "lifetime_ps": 85, "percent_of_heat": 2.9}, {"branch": 3, "at": "q = (1/11, 0, 1/5)", "equivalent_wavevectors": 8, "frequency_cm-1": 30, "speed_km_per_s": 2.9, "lifetime_ps": 16, "percent_of_heat": 2.9}, {"branch": 2, "at": "q = (0, 0, 1/5)", "equivalent_wavevectors": 2, "frequency_cm-1": 12, "speed_km_per_s": 1.9, "lifetime_ps": 100, "percent_of_heat": 2.7}, {"branch": 1, "at": "q = (0, 0, 1/5)", "equivalent_wavevectors": 2, "frequency_cm-1": 12, "speed_km_per_s": 1.9, "lifetime_ps": 100, "percent_of_heat": 2.7}], "heat_capacity_weighted_anharmonic_linewidth_percent_of_frequency": 3.1, "cubic_forces_at_classical_thermal_displacements_percent_of_harmonic": 24, "four_phonon_percent_of_heat_carrying_phonons_scattering": 34, "tunnelling_percent_of_conductivity": 9}, "ground_state": {"method": "r²SCAN", "program": "dft", "energy_above_hull_meV_per_atom": 22, "magnetic_order": "none"}, "notes_on_the_results": {"notes": ["The conductivity would be 67% higher without four-phonon scattering, and unchanged in the relaxation-time approximation.", "Our own correction for the longest sound waves, which phono3py's mesh samples poorly, gives 14% of the conductivity.", "The grains' walls are taken to scatter every phonon. The conductivity in grains includes 0.11 W/(m K) of tunnelling, which was calculated again with the walls' scattering added to the modes' widths. The values by axis within one grain include tunnelling.", "Tunnelling isn't calculated again for the mean values without four-phonon scattering and with one isotope of each element, but is held at 0.11 W/(m K).", "By the fitted force constants, the lowest optical mode at Γ is 36 cm⁻¹, moving the atoms mostly perpendicular to c, with 88% of its kinetic energy on Hg; and the lowest mode of the waves that double the cell, at q = (1/2, 1/2, 0), is 27 cm⁻¹, with 92% of its kinetic energy on Hg. Under 40 cm⁻¹ the fit can be off by tens of cm⁻¹, and can hide a weak instability. A mode can be low because its atoms are heavy, so these shares needn't show which atom is held most loosely.", "A separate calculation of its harmonic spectrum, by frozen waves, found no imaginary mode at its own wavevectors.", "The remaining notes are on the crystal's structure and ground state.", "Without spin–orbit coupling, a narrow gap in r²SCAN of a compound of Sb, Te, Hg or Tl can be too wide as well as too narrow."]}, "run_times": {"this_property": ["Drawing of randomly displaced supercells: 2 s on 4 vCPUs (Intel Xeon).", "r²SCAN single point, 54 runs: from 7 s (40 atoms, 2×2×2 k-mesh) to 19 s (40 atoms, 12 k-points) on 16 vCPUs (AMD EPYC), summing to 9.2 min.", "r²SCAN single point, 90 runs: from 12 s (24 atoms, 12 k-points) to 39 s (32 atoms, 12 k-points) on 4 vCPUs, summing to 32 min.", "r²SCAN DFPT permittivity and Born charges with their ground state (8 atoms, 147 k-points, 8×8×8 k-mesh for the density and further k-points of its own for the field's response): 31 s on 16 vCPUs (AMD EPYC).", "phono3py and FourPhonon, phonon Boltzmann transport with three-phonon scattering and randomly sampled four-phonon processes, after a fit of force constants to given forces (8 atoms, 1,210 three-phonon q-points): 2.4 min on 16 vCPUs (AMD EPYC).", "Together these used 5.4 vCPU-hours."]}}